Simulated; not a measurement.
{"material": "amorphous Zr₅₉Ta₃₄Ni₇", "family": "amorphous metals", "design": {"base": "Zr", "second": "Ni", "second_percent": 7, "third": "Ta", "third_percent": 34, "fourth": null, "fourth_percent": 0}, "nominal_atomic_percent": {"Ni": 7.0, "Ta": 34.0, "Zr": 59.0}, "method": "The learned potential PET-MAD-S 1.6 cooled 6 melts of about 100 atoms (starting temperature 2300 to 2400 K) at 18 to 55 K/ps, with its pressure corrected to DFT's, to 45% of their starting temperature, and then to 300 K in a few ps. r²SCAN then relaxed each glass's atoms and volume at 0 K. So fast a quench leaves more disorder than a real glass has, and the composition may really crystallise or unmix. VASP then calculated the cells in r²SCAN at one k-point, without spin. A cell counts as relaxed if no force is over 0.15 eV/Å. For the moduli, our DFT code relaxed the atoms of each cell further, to a tolerance of 0.01 eV/Å, in r²SCAN at one k-point, at VASP's volume and with spin treated as in VASP. In the cells that gave moduli, no atom moved by more than 0.12 Å. Our DFT code then relaxed the atoms again under each of six strains, at ±1%. A cell gives no moduli if an atom then moves by over 0.15 Å. The cells that stay elastic may be stiffer than the others. A standard error from two or three cells can be far too small. One k-point is coarse for a metal, so a finer mesh could move the moduli either way. The moduli are Voigt's averages, an upper bound. Neighbours are counted within the mean of their solid-angle shells, and their means are over the atoms. The mean bond length averages each kind of bond's median. The formation energy is from the elements' crystals and molecules, whose runs had their own cutoff and k-meshes, with no correction.", "check_against_measurements": {"summary": "Against measurements on amorphous metals, this method's mean error, and its root-mean-square error in a change, were: density 3% high and 9% (31 cases); Young's modulus 9% low and 17% (58 cases, and 2 with no value). Over amorphous materials of all sorts, they were 1% high and 2% for 50 bond lengths, and 1% high and 13% for 53 coordination numbers. No formation energy or thermal conductivity was compared. Magnetisations were compared almost only for alloys rich in Fe, Co and Ni. The spins start parallel, so a dilute alloy can keep a moment here and really be no ferromagnet, as Co₄₅Y₅₅ did, with 0.12 T. Moduli for which DFT relaxed the atoms under strain, as here, weren't compared with measurements. In those that were, a learned potential proposed how the atoms shift, which relaxes them less fully, and so gives stiffer values. So this record's method is probably further below measured moduli, on average, than that comparison shows.", "properties": {"density": {"bar": "missed, with an error in a change of 9%, against a bar of 5.5% and 80% for predicting no change", "least_change_taken_as_resolved": "10%"}, "Young's modulus": {"bar": "unchecked", "least_change_taken_as_resolved": "22%"}}}, "density_g_per_cm3": {"mean": 9.577, "standard_error": 0.009, "cells": 6}, "youngs_modulus_gpa": {"mean": 63.537, "standard_error": 1.548, "cells": 3}, "mean_coordination": {"mean": 12.383, "standard_error": 0.053, "cells": 6}, "mean_bond_length_angstrom": {"mean": 3.091, "standard_error": 0.005, "cells": 6}, "formation_energy_ev_per_atom": {"mean": 0.112, "standard_error": 0.004, "cells": 6}, "reuss_lower_bound_on_youngs_modulus_gpa": 59.199, "neighbours": {"Ni": {"Ni": {"number": 0.286, "median_distance_angstrom": 2.668}, "Ta": {"number": 2.405, "median_distance_angstrom": 2.668}, "Zr": {"number": 6.952, "median_distance_angstrom": 2.78}}, "Ta": {"Ni": {"number": 0.495, "median_distance_angstrom": 2.668}, "Ta": {"number": 4.029, "median_distance_angstrom": 2.909}, "Zr": {"number": 7.515, "median_distance_angstrom": 3.099}}, "Zr": {"Ni": {"number": 0.825, "median_distance_angstrom": 2.78}, "Ta": {"number": 4.331, "median_distance_angstrom": 3.099}, "Zr": {"number": 7.751, "median_distance_angstrom": 3.236}}}, "notes_on_the_results": {"remarks": ["1 of the 6 melts showed Bragg peaks at first, and ended amorphous only when cooled again, faster.", "Cell 4 gave no elastic constants. An atom moved by over 0.15 Å under a strain of 1%, which doesn't count as elastic.", "Cell 5 gave no elastic constants. An atom moved by over 0.15 Å under a strain of 1%, which doesn't count as elastic.", "Cell 6 gave no elastic constants. An atom moved by over 0.15 Å under a strain of 1%, which doesn't count as elastic."]}, "run_times": ["tight r²SCAN relaxation in our DFT code, 6 runs (100 atoms): 72 to 215 s each on 16 vCPUs (AMD EPYC, Intel Xeon).", "r²SCAN relaxations in our DFT code at a strain of each sign, 22 runs (100 atoms): 132 to 814 s each on 16 vCPUs (AMD EPYC, Intel Xeon)."]}